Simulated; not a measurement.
{"formula": "BiCu(PO4)2", "space_group": "P2_1/m", "property": "lattice thermal conductivity", "of": {"temperature_K": 300}, "method": {"name": "harmonic phonons by finite displacements in r²SCAN", "program": "Our DFT code for the forces and phonopy 4.13 for the interpolation, with our own scripts for the force constants and sums", "known_error": "In our tests of r²SCAN, 11 of 136 crystals with a measured structure had an imaginary mode, and in 7 crystals whose lowest mode was at 20i to 73i cm⁻¹, VASP's lay within 9 cm⁻¹ of it."}, "notes": ["Its magnetic state has less symmetry than its space group, as has any distortion that comes with it, which can split modes, and where it makes two kinds of one named point, the softer is listed.", "The electrons are smeared by 0.15 eV, which weakens any anomaly that comes from the Fermi surface.", "The k-points can move a metal's low modes far: in our tests a denser mesh raised one by half in one metal, and made a large imaginary one real in another.", "The spectrum is that of this magnetic state, and weak moments that the real metal lacks could hide an instability.", "Wavevectors q are in the reciprocal axes of the conventional cell.", "The vibrations are calculated without spin–orbit coupling, which can shift them with such heavy atoms.", "The remaining notes are on the crystal's structure and ground state.", "r²SCAN binds monovalent Cu in oxides too weakly against divalent Cu and the metal, by about 0.1 eV for each Cu atom in our test against measurement. So it makes Cu₂O unstable against CuO and Cu, though the real one is stable.", "r²SCAN can choose the wrong magnetic order, or give one to a crystal that really has none."], "caution": "Some of these results are doubtful; see the notes after them.", "values": {"conductivity_W_per_m_K": null}, "structure": {"cell": {"a": 4.942, "b": 6.312, "c": 9.991, "beta": 96.9}, "sites": [["Bi", "2e", 0.0947, 0.25, 0.3006], ["Cu", "2e", 0.3467, 0.25, 0.7996], ["P", "2e", 0.5982, 0.25, 0.0962], ["P", "2e", 0.829, 0.25, 0.5947], ["O", "2e", 0.1383, 0.25, 0.6278], ["O", "2e", 0.2967, 0.25, 0.1173], ["O", "2e", 0.6201, 0.25, 0.9463], ["O", "2e", 0.7624, 0.25, 0.4407], ["O", "4f", 0.3063, 0.56, 0.3415], ["O", "4f", 0.2413, 0.5597, 0.8303]], "relaxed_in": "r²SCAN", "starting_structure": "a calculated one from the Materials Project"}, "ground_state": {"method": "r²SCAN", "program": "our DFT code", "energy_above_hull_meV_per_atom": 109, "magnetic_order": "antiferromagnetic"}, "notes_on_the_results": {"notes": ["No conductivity was calculated, since the Boltzmann equation needs every phonon to be real.", "The imaginary modes weren't calculated again with more k-points, although too few can make one where the bands are steep.", "There are imaginary modes at 4 of the 8 wavevectors that were calculated. The lowest calculated mode is 141i cm⁻¹ at q = (1/2, 1/2, 1/2). It has 76% of its kinetic energy on O and 11% on Bi. O moves furthest. So in r²SCAN the crystal would distort at 0 K, but that functional can invent such a mode in a magnetic metal. In our test it gave a stable ferromagnet (hcp Co) a mode of about 250i cm⁻¹ in two codes, where PBEsol has a real one at 266 cm⁻¹.", "The remaining notes are on the crystal's structure and ground state.", "In its magnetic order, a distortion strains the crystal by up to 0.2% and shifts atoms by up to 0.05 Å, which is averaged out in the structure that is given.", "The ground state's band edges weren't searched for again with spin–orbit coupling, so its gap with that may be too wide.", "Without a U, the gap in r²SCAN of a compound with moments on an open d shell can be several times too narrow."]}, "run_times": {"this_property": ["Our DFT code, r²SCAN single point, 334 runs (spin-polarised): from 52 s (48 atoms, 64 k-points) to 6.8 min (96 atoms, 32 k-points) on 16 vCPUs, summing to 17 h.", "phonopy, phonon spectrum and thermal properties from given force constants (24 atoms): 5 s on 4 vCPUs (Intel Xeon).", "phonopy, phonon density of states from given force constants (24 atoms): 3 s on 4 vCPUs (Intel Xeon).", "Together these used 273 vCPU-hours."]}}